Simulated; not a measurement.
{"formula": "Hf5Co2", "space_group": "C2/c", "property": "plasma frequency and Fermi velocity", "method": {"name": "r²SCAN", "program": "The DFT code and BoltzTraP2 26.3.1", "known_error": "In our tests on 28 metals, its plasma frequencies missed the measured ones by 13% in the median and were mostly too high, most of all in the magnets Fe and FeSn, at 1.7 and 2.6 times the measured."}, "notes": ["BoltzTraP2 interpolated the bands from 1602 irreducible k-points. The sums over the Fermi surface are at 300 K, without spin–orbit coupling. The plasma frequency is Drude's, unscreened. All electrons are taken to have one mean free path λ, which isn't calculated. Correlations that make electrons heavier are left out.", "The remaining notes are on the crystal's structure and ground state.", "r²SCAN puts the magnetic metals Cr, Fe and Co too low in energy beside many of their compounds, so one that has been made can seem unstable, most of all where that element is among its competing phases."], "values": {"plasma_frequency_eV": 1.9, "rms_fermi_velocity_1e5_m_per_s": 1.81, "resistivity_times_mean_free_path_1e-16_ohm_m2": 27.3, "lowest_plasma_frequency_eV": 1.36, "highest_plasma_frequency_eV": 2.37, "resistivity_times_mean_free_path_along_best_axis_1e-16_ohm_m2": 19.0, "resistivity_times_mean_free_path_along_worst_axis_1e-16_ohm_m2": 45.2}, "structure": {"cell": {"a": 14.748, "b": 5.828, "c": 6.202, "beta": 95.34}, "sites": [["Hf", "4e", 0, 0.0619, 0.25], ["Hf", "8f", 0.0934, 0.3882, 0.9269], ["Hf", "8f", 0.2198, 0.0644, 0.3046], ["Co", "8f", 0.1111, 0.2073, 0.5639]], "relaxed_in": "r²SCAN", "starting_structure": "a calculated one from the Open Quantum Materials Database"}, "ground_state": {"method": "r²SCAN", "program": "dft", "energy_above_hull_meV_per_atom": 78, "magnetic_order": "none"}, "notes_on_the_results": {"notes": ["The plasma frequency is 2.37 eV at 9° from the normal to the ab plane, 1.83 at 9° from a and 1.36 along b, with a root mean square of 1.90. On their own k-mesh, these sums have 0.79 states per eV and atom at the Fermi level.", "The resistivity times λ is 19.0 × 10⁻¹⁶ Ω m² at 8° from the normal to the ab plane, 28.4 at 8° from a and 45.2 along b, with a harmonic mean of 27.3."]}, "run_times": {"this_property": ["r²SCAN single point with band energies, 8 runs (14 atoms, 192 k-points): from 31 s (bands at 320 k-points) to 2.1 min (bands at 801 k-points) on 16 vCPUs, summing to 10 min.", "BoltzTraP2, band interpolation and Boltzmann transport, 4 runs (14 atoms, 8 bands): from 2 s (82 irreducible k-points) to 10 s (1,602 irreducible k-points) on 4 vCPUs (AMD EPYC), summing to 17 s.", "Together these used 2.7 vCPU-hours."]}}